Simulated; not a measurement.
{"formula": "FeNi4Al5", "space_group": "P4/mmm", "property": "altermagnetism and spin splitting", "method": {"name": "r²SCAN", "program": "dft", "known_error": "Its classing of a given order agreed with a second analysis for all 137 antiferromagnets in our tests, so it is as sure as the calculated order and structure."}, "notes": ["In the calculated order, spins are opposed in half of the Fe–Fe pairs at 2.85 Å and in all at 4.03 Å. The real crystal's pattern can be another.", "The remaining notes are on the crystal's structure and ground state.", "r²SCAN puts the magnetic metals Cr, Fe and Co too low in energy beside many of their compounds, so one that has been made can seem unstable, most of all where that element is among its competing phases.", "r²SCAN can give a metal moments that are too large, or that the real one lacks, and can choose the wrong order."], "caution": "The crystal's structure or ground state is in some doubt; see the notes after the results.", "values": {"is_altermagnet": false, "largest_spin_moment_within_a_sphere_μB": 2.29}, "structure": {"cell": {"a": 2.851, "c": 14.664}, "sites": [["Fe", "1a", 0, 0, 0], ["Ni", "2g", 0, 0, 0.2053], ["Ni", "2g", 0, 0, 0.4015], ["Al", "1d", 0.5, 0.5, 0.5], ["Al", "2h", 0.5, 0.5, 0.1067], ["Al", "2h", 0.5, 0.5, 0.3038]], "relaxed_in": "r²SCAN", "starting_structure": "a calculated one from the Alexandria database"}, "ground_state": {"method": "r²SCAN", "program": "dft", "energy_above_hull_meV_per_atom": 23, "magnetic_order": "antiferromagnetic"}, "notes_on_the_results": {"notes": ["It isn't an altermagnet, since a translation takes one spin's atoms to the other's, which makes the two spins' bands the same at every k-point. None of the orders that were searched is one.", "The remaining notes are on the crystal's structure and ground state.", "In its magnetic order, a distortion strains the crystal by up to 1.4%, which is averaged out in the structure that is given."]}}